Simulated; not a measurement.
{"formula": "GaMoO3", "space_group": "C2/c", "property": "magnetic ordering temperature, exchange couplings and magnons", "method": {"name": "r²SCAN linear response, with a classical Monte Carlo", "program": "The DFT code and UppASD 6.0.2"}, "notes": ["These values belong to the calculated collinear order, which may well not be the real one, and another order would have others.", "The spins are turned slightly, with all the electrons free to relax, and the energy is mapped on E = −Σ J e·e over pairs of unit vectors, so a positive J favours parallel spins.", "The response leaves out the U with which the crystal was relaxed.", "The model leaves out anisotropy, which can hold a collinear order against a small gain.", "The Curie–Weiss temperature is much rougher than an ordering temperature, and can have the wrong sign where couplings compete.", "A coupling's neighbours are the number of such pairs that an atom of its first site has, on average.", "With the same couplings, quantum spins S would have mean-field and Curie–Weiss temperatures (S + 1)/S times as large as these classical ones.", "An element's sites are numbered as they come in the structure.", "The remaining notes are on the crystal's structure and ground state.", "The gap in r²SCAN+U may be too narrow, but a U on Mo or W can also open a gap in a crystal that is really a metal.", "r²SCAN+U can choose the wrong magnetic order, or give one to a crystal that really has none."], "caution": "Some of these results are doubtful; see the notes after them.", "structure": {"cell": {"a": 10.967, "b": 9.061, "c": 5.73, "beta": 114.02}, "sites": [["Ga", "8f", 0.2029, 0.0814, 0.1859], ["Mo", "4e", 0, 0.4068, 0.25], ["Mo", "4e", 0, 0.7631, 0.25], ["O", "8f", 0.1081, 0.2515, 0.1519], ["O", "8f", 0.1114, 0.4129, 0.6647], ["O", "8f", 0.1476, 0.0665, 0.8333]], "relaxed_in": "r²SCAN+U (U = 2.7 eV on Mo)", "starting_structure": "a calculated one from the Alexandria database"}, "values": {"neel_temperature_K": null, "mean_field_temperature_K": null, "curie_weiss_temperature_K": -486, "model_keeps_the_order": false, "magnon_bandwidth_meV": null, "mean_spins_with_what_they_induce_μB": {"Mo1": 2.82, "Mo2": 2.88}, "chief_couplings": [{"pair": "Mo1–Mo2", "distance_Å": 3.23, "neighbours": 1, "spins": "opposed", "J_meV": -62.4}, {"pair": "Mo1–Mo2", "distance_Å": 3.25, "neighbours": 1, "spins": "opposed", "J_meV": -24.2}, {"pair": "Mo1–Mo2", "distance_Å": 3.25, "neighbours": 1, "spins": "parallel", "J_meV": -12.5}, {"pair": "Mo1–Mo2", "distance_Å": 5.83, "neighbours": 1, "spins": "opposed", "J_meV": -1.3}, {"pair": "Mo1–Mo1", "distance_Å": 3.33, "neighbours": 1, "spins": "opposed", "J_meV": -36.3}, {"pair": "Mo1–Mo1", "distance_Å": 3.33, "neighbours": 1, "spins": "parallel", "J_meV": -16.5}, {"pair": "Mo2–Mo2", "distance_Å": 5.56, "neighbours": 1, "spins": "opposed", "J_meV": 1.8}, {"pair": "Mo2–Mo2", "distance_Å": 5.56, "neighbours": 1, "spins": "parallel", "J_meV": 0.7}, {"pair": "Mo2–Mo2", "distance_Å": 7.11, "neighbours": 4, "spins": "opposed", "J_meV": -0.39}]}, "ground_state": {"method": "r²SCAN+U", "program": "dft", "energy_above_hull_meV_per_atom": 92, "magnetic_order": "antiferromagnetic"}, "notes_on_the_results": {"notes": ["In this calculation it is an insulator. The moment on O1 (0.15 μB) counts as induced, and not as a spin. Induced moments are by Hirshfeld's partitioning.", "All of one atom's couplings add up to: Mo1 +96.3, Mo2 +78.2 meV. In such a sum each counts as positive where it favours this order. The model fades them out between 7 and 14 Å, and each sum is of the faded ones, though the chief couplings are given whole. Pairs that the crystal's symmetry relates have different couplings in this order, which no Heisenberg model on a rigid lattice would give. One cause may be that the order strains the cell, so that the pairs' lengths differ from those listed by up to 0.06 Å. The couplings are therefore averaged for all but the magnons, and then add up to: Mo1 +64.9, Mo2 +67.5 meV. In the model, parallel spins lie 96 meV per spin above this order, with the structure held.", "Cooled in UppASD, the model ends in a spiral or canted state, 5.2 meV per spin below this order. That gain is 13.5% of the cooled state's energy. In that state the Mo1–Mo2 pairs at 3.25 Å that are parallel in this order have a mean cosine of −0.74, and the Mo1–Mo1 pairs at 3.33 Å that are opposed in this order have a mean cosine of +0.41.", "In a classical Monte Carlo (UppASD) the cooled state orders at 42 K, against 305 K in mean field. Since that state isn't the collinear order that was calculated, neither of its temperatures is given as a value. Couplings from small turns may not hold so far from the calculated order, so they suggest only that turning some spins would lower it.", "The response is on a k-mesh of 48 points, with a smearing of 0.05 eV.", "The remaining notes are on the crystal's structure and ground state.", "The crystal lies 92 meV per atom above another structure of this formula, one from our own calculations in space group C2/m.", "In its magnetic order, a distortion strains the crystal by up to 0.8% and shifts atoms by up to 0.03 Å, which is averaged out in the structure that is given.", "A U works against bonds between atoms of Mo or W, and favours moments in their place: in our tests with r²SCAN, it removed the pairs of MoO₂'s measured structure, and took the real La₂Mo₂O₇ from 9 to 67 meV per atom above the hull. Here such atoms have moments and lie near enough to bond, so those moments, the structure and any gap may be false, and the crystal may seem more stable than it is."]}, "run_times": {"this_property": ["r²SCAN single point (40 atoms, 36 k-points, spin-polarised, light settings): 45 s on 16 vCPUs (AMD EPYC).", "r²SCAN single point with exchange couplings (40 atoms, 48 k-points, spin-polarised): 26 min on 16 vCPUs (Intel Xeon).", "UppASD, classical Heisenberg Monte Carlo temperature scan with the model's ground state and spin waves (8 spins and 672 couplings per cell, supercells of some thousands of spins): 3.4 min on 2 vCPUs (AMD EPYC).", "Together these used 7.2 vCPU-hours."]}}